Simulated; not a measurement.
{"formula": "Ca2PdAlO6", "space_group": "P2_1/c", "property": "Bader charges", "method": {"name": "r²SCAN, with Bader's analysis of the density", "program": "our DFT code", "known_error": "In our tests on over 100 crystals, our DFT code's and VASP's mean charges of an element differed by 0.01 e in the median, and by about 0.3 e at most, in perchlorates, where our DFT code's match a calculation with all the electrons."}, "notes": ["A Bader charge is not an oxidation state: in a salt it's usually smaller, and in an alloy it also counts how the atoms share the space.", "Our own script averages the atoms' charges, and gives any maximum of the density on a bond between two like atoms of a non-metal or metalloid to those atoms.", "Electrons between the atoms, as in an electride, count as an atom's unless the density has a maximum there."], "caution": "The crystal's structure or ground state is in some doubt; see the notes after the results.", "structure": {"cell": {"a": 5.308, "b": 5.387, "c": 9.193, "beta": 125.19}, "sites": [["Ca", "4e", 0.2394, 0.0485, 0.7498], ["Pd", "2a", 0, 0, 0], ["Al", "2d", 0.5, 0, 0.5], ["O", "4e", 0.1685, 0.2009, 0.4585], ["O", "4e", 0.2576, 0.7126, 0.457], ["O", "4e", 0.3376, 0.0173, 0.256]], "relaxed_in": "r²SCAN", "starting_structure": "a calculated one from the Alexandria database"}, "values": {"mean_charges_e": {"Ca": 1.6, "Pd": 1.6, "Al": 2.59, "O": -1.23}, "mean_basin_volumes_Å3": {"Ca": 10.9, "Pd": 10.3, "Al": 3.2, "O": 12.0}}, "ground_state": {"method": "r²SCAN", "program": "our DFT code", "energy_above_hull_meV_per_atom": 75, "magnetic_order": "none", "kind_of_order_is_decided_in_this_method": false}, "notes_on_the_results": {"notes": ["The remaining notes are on the crystal's structure and ground state.", "The magnetic order is undecided, since the lowest states are too close to rank with confidence."]}, "run_times": {"this_property": ["Our DFT code, r²SCAN single point with Bader charges (20 atoms, 420 k-points): 21 s on 16 vCPUs (AMD EPYC)."]}}